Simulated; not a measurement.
{"formula": "BaGeS3", "space_group": "C2/m", "property": "relaxed structure and formation energy", "method": {"name": "r²SCAN+rVV10", "program": "dft"}, "notes": ["A learned potential took the relaxation's first steps, and DFT finished it. No distortion of lower symmetry was looked for, except any that an order of spins or orbitals brings, so the crystal may be unstable against one.", "The hull is built from a list of measured and predicted phases of these elements, in the same method. Most of those were relaxed by a learned potential and then loosely by DFT, which in a few left the potential's cell as it was.", "A label such as S1 counts that element's sites, in the structure's order.", "The formation energy is relative to bcc Ba, diamond Ge and orthorhombic S₈.", "The gap in r²SCAN+rVV10 is typically 20 to 30% too narrow, by our tests."], "values": {"formation_energy_eV_per_atom": -1.32, "energy_above_hull_meV_per_atom": 30, "cohesive_energy_eV_per_atom": 4.42, "band_gap_eV": 2.47, "gap_is_direct": false, "least_direct_gap_eV": 2.52, "density_g_per_cm3": 3.94, "volume_Å3_per_atom": 25.81, "magnetic_order": "none", "dimensions_of_bonding": 3, "is_polar": false, "nearest_neighbours_Å": {"Ge–S": 2.16, "Ba–S": 3.23}, "neighbours": {"Ba": "10 S (8 at 3.23 to 3.48 and 2 at 4.04 Å) and 4 Ge at 3.97 Å [3 more S at 4.64 to 4.72 Å]", "Ge": "4 S (2 at 2.16 and 2 at 2.27 Å) [GeS₄ tetrahedron, angles 94 to 115°]", "S1": "2 Ge at 2.27 Å (86° apart) and 2 Ba at 3.28 and 3.48 Å", "S2": "1 Ge at 2.16 Å and 4 Ba (2 at 3.23, 1 at 3.40 and 1 at 4.04 Å)"}, "shortest_distances_of_other_pairs_Å": {"Ge–Ge": 3.1}, "lowest_mixture_of_other_formulas": [{"formula": "BaGe2S5", "space_group": "Fd-3m", "share_of_atoms": 0.533, "formation_energy_eV_per_atom": -1.003, "structure_is_from": "the Materials Project"}, {"formula": "Ba2GeS4", "space_group": "P2_1/m", "share_of_atoms": 0.467, "formation_energy_eV_per_atom": -1.738, "structure_is_by_analogy": true}], "energy_above_that_mixture_meV_per_atom": 26}, "measured": ["Measured on BaGeS3 (orthorhombic): density 3.8 g/cm³.", "Measured on BaGeS3 (orthorhombic): density 3.83 g/cm³ (calculated from X-ray cell)."], "structure": {"cell": {"a": 11.214, "b": 9.239, "c": 4.985, "beta": 91.5}, "sites": [["Ba", "4i", 0.1913, 0, 0.7438], ["Ge", "4g", 0, 0.332, 0], ["S", "4i", 0.3947, 0, 0.2275], ["S", "8j", 0.1254, 0.2073, 0.2398]], "relaxed_in": "r²SCAN+rVV10", "before_relaxation": {"source": "a calculated one from the Alexandria database", "space_group": "C2/m", "cell": {"a": 11.718, "b": 9.302, "c": 5.055, "beta": 92.97}, "sites": [["Ba", "4i", 0.1986, 0, 0.7475], ["Ge", "4g", 0, 0.3309, 0], ["S", "4i", 0.4, 0, 0.2247], ["S", "8j", 0.1274, 0.2079, 0.2339]]}}, "notes_on_the_results": {"notes": ["Through its 10 S, Ba shares faces with 4 Ba, edges with 4 Ba and 4 Ge, and corners with 4 Ba and 4 Ge. Through its 4 S, Ge shares edges with 4 Ba and 1 Ge, and corners with 4 Ba.", "The crystal lies 30 meV per atom above another structure of this formula, one from the Materials Project in space group P2_1/c. That structure has a formation energy of −1.350 eV per atom and 26.6 Å³ per atom, and is listed with 40 atoms in its primitive cell. On its own mesh of k-points, that structure's gap is 2.8 eV in r²SCAN+rVV10. The Materials Project or the COD lists a sample in that space group.", "The Ba₂GeS₄ in the mixture lies 16 meV per atom below a measured form, which is in space group Pnma (COD 1538526).", "No moments survive from a start with parallel spins.", "The band gap is indirect, from the zone-boundary point k = (0, 0, 0.5) to Γ. The least direct gap lies at Γ. Here k is in the reciprocal axes of the conventional cell."], "on_the_method": {"known_error": "On compounds with a large volume per atom in our tests, it missed measured formation enthalpies by 0.06 eV per atom and volumes by 1.7% on average. Its competing phases and elements may have used any of our builds. Put on one zero, their energies agreed within 0.13 meV per atom in nine of ten, but about one magnetic run in fifty ended in another state."}}, "run_times": {"relaxation_and_ground_state": ["The learned potential PET-MAD, first guess at the structure, which DFT may not use (10 atoms): 9 s on 4 vCPUs (Intel Xeon).", "r²SCAN+rVV10 single point (10 atoms, 36 k-points, spin-polarised): 12 s on 4 vCPUs (Intel Xeon).", "r²SCAN+rVV10 single point (10 atoms, 160 k-points): 13 s on 16 vCPUs (Intel Xeon).", "r²SCAN+rVV10 relaxation (10 atoms, 36 k-points, 6 steps): 11 s on 16 vCPUs (Intel Xeon).", "r²SCAN+rVV10 single point with band energies (10 atoms, 40 k-points, bands at 87 k-points): 18 s on 16 vCPUs (Intel Xeon).", "r²SCAN+rVV10 single point with band energies, 2 runs (10 atoms, 40 k-points): 11 s (bands at 39 k-points) and 14 s (bands at 34 k-points) on 4 vCPUs (Intel Xeon).", "Together these used 14 vCPU-minutes."]}}